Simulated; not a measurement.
{"formula": "LaBiCu2O2S2", "space_group": "P4mm", "property": "point defect", "of": {"defect": "F on S's site", "site": ["S", "1b", 0.5, 0.5, 0.8286]}, "method": {"name": "HSE06 supercell at one k-point, with the atoms held where r²SCAN left them after a search in PBEsol, and corrected for its size", "program": "VASP 6.6.1, with our DFT code for the band gap and the permittivities, and pydefect 0.10.1 for the correction"}, "notes": ["Charges from +1 to −1 were calculated, in a supercell of 64 atoms whose images lie 11.1 Å apart. There, at one mean-value k-point, away from Γ, VASP relaxed eleven defect structures with PBEsol, and then, with r²SCAN, the best at each charge that the defect held. A relaxation stops, often at its first step in the second functional, once it is predicted to gain under 4 meV more in the first or 8 meV in the second, and that gain is counted. One that runs out of steps may have up to 50 meV left. The size correction (after Kumagai and Oba) uses a static permittivity of 22 to 44 by axis. Of two sites it is on the one that is lowest at a charge of +1, by 0.67 eV in PBEsol. Its other charges were started only there, and on another site its levels may differ.", "Only the nearest neighbours are listed, so longer bonds may be left out.", "A shallow level's depth isn't the hybrid's own, since the model takes its mass and permittivity from the study in r²SCAN.", "The remaining notes are on the crystal's structure and ground state.", "r²SCAN binds monovalent Cu in oxides too weakly against divalent Cu and the metal, by about 0.1 eV for each Cu atom in our test against measurement. So it makes Cu₂O unstable against CuO and Cu, though the real one is stable.", "The ground state's two gaps alone don't show whether spin–orbit coupling has inverted the bands.", "r²SCAN puts Cu's and Ag's filled d levels too high, so such a compound's gap is typically 0.6 to 1.1 eV too narrow, and can close.", "With spin–orbit coupling a gap in r²SCAN is usually too narrow, unless the bands are inverted, so it needn't be nearer the real one than the gap without."], "caution": "Some of these results are doubtful; see the notes after them.", "structure": {"cell": {"a": 3.924, "c": 8.579}, "sites": [["La", "1a", 0, 0, 0], ["Bi", "1b", 0.5, 0.5, 0.2965], ["Cu", "2c", 0.5, 0, 0.6567], ["O", "2c", 0.5, 0, 0.1614], ["S", "1a", 0, 0, 0.5071], ["S", "1b", 0.5, 0.5, 0.8286]], "relaxed_in": "r²SCAN", "starting_structure": "a calculated one from the Open Quantum Materials Database"}, "values": {"host_band_gap_eV": 1.42, "stable_charges": [1, 0], "transition_levels": [{"charges": "+1/0", "above_valence_band_eV": 1.42, "below_conduction_band_eV": 0.0, "kind": "shallow donor"}]}, "ground_state": {"method": "r²SCAN", "program": "our DFT code", "energy_above_hull_meV_per_atom": 2, "magnetic_order": "none"}, "notes_on_the_results": {"notes": ["VASP then ran HSE06 on four of the defect's structures and on the perfect cell, with the atoms held. Those are the states that were stable in r²SCAN or might become so, and the hybrid hasn't tested any other charge. The valence-band top is the perfect cell's highest level, moved by r²SCAN's step from its k-point to the true top, and the gap of 1.4 eV is HSE06's by our DFT code. These values leave out spin–orbit coupling, which narrows the ground state's gap by 0.22 eV.", "As the Fermi level rises through the gap, the defect's charge goes from +1 to 0. (+1/0) is shallow: no deeper state of its electron was found, and a hydrogen-like model with a calculated band mass of 0.3 free-electron masses binds it by under 0.01 eV. No negative state was found to be stable in the gap (though the crossing (+1/−1) lies only 0.22 eV inside the conduction band).", "Counting from the valence-band top, the study from r²SCAN's energies, in the same gap, has (+1/0) shallow, under 0.01 eV from the conduction-band bottom by a hydrogen-like model.", "At a charge of +1, it has 4 La at 2.67 to 3.00 Å and 4 O at 2.80 to 3.02 Å, where S had 4 Cu at 2.45 Å and 4 La at 3.14 Å (of which 4 Cu are now 3.28 to 3.56 Å away), and lies 0.7 Å off the site.", "These further numbers aren't settled. Another state at a charge of 0 isn't counted, since some of the charge is in a band. If it is counted, then by HSE06's own states, at +1, 0 and −1, (+1/0) lies 0.36 eV inside the conduction band. The energy of so spread an electron depends on the cell. At its one k-point, the perfect crystal's lowest empty level lies 0.61 eV above the conduction-band bottom, and the electron gains up to 0.12 eV by exchange with itself."], "on_the_method": {"known_error": "Twenty donors' levels were 0.13 eV from measured ones on average, but the eight deeper than 0.1 eV were 0.3 off and the worst 1.2."}}, "run_times": {"this_property": ["Our DFT code, r²SCAN single point, 2 runs (8 atoms): 11 s (64 k-points) and 16 s (294 k-points) on 4 vCPUs (Intel Xeon).", "Our DFT code, HSE06 single point (8 atoms, 128 k-points): 41 s on 16 vCPUs (Intel Xeon).", "Our DFT code, r²SCAN single point with band energies (8 atoms, 128 k-points, bands at 4 k-points): 11 s on 4 vCPUs (Intel Xeon).", "Our DFT code, r²SCAN DFPT Γ-point phonons, permittivity and Born charges with their ground state (8 atoms, 294 k-points, further k-points of its own for the field's response): 53 s on 16 vCPUs (AMD EPYC).", "pydefect, finite-size charge corrections, 12 runs: 2 to 4 s each on 4 vCPUs, summing to 34 s.", "Its runs, timed or not, include those on the perfect crystal, and the semilocal search for the defect's structures."]}}